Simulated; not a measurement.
{"formula": "NbNi2Pd", "space_group": "Pmmn", "property": "relaxed structure and formation energy", "method": {"name": "r²SCAN", "program": "dft", "known_error": "On alloys and other crystals with few anions or none in our tests, it missed measured formation enthalpies by 0.05 eV per atom and volumes by 1.5% on average. Its competing phases and elements may have used any of our builds. Put on one zero, their energies agreed within 0.13 meV per atom in nine of ten, but about one magnetic run in fifty ended in another state."}, "notes": ["A learned potential took the relaxation's first steps, and DFT finished it. No distortion of lower symmetry was looked for, except any that an order of spins or orbitals brings, so the crystal may be unstable against one.", "The hull is built from a list of measured and predicted phases of these elements, in the same method. Most of those were relaxed by a learned potential and then loosely by DFT, which in a few left the potential's cell as it was.", "In our tests the cohesive energies of 22 transition metals missed by 0.4 eV per atom on average, and a compound carries its elements' errors in proportion.", "The states at the Fermi level are averaged over about 0.1 eV.", "The formation energy is relative to bcc Nb, ferromagnetic fcc Ni and fcc Pd (ferromagnetic in r²SCAN, unlike the real metal; the moments lower that metal by about 10 meV per Pd atom).", "Our list of phases has no other structure of this formula, so none was compared."], "structure": {"origin_choice": 2, "cell": {"a": 4.353, "b": 5.307, "c": 4.56}, "sites": [["Nb", "2a", 0.25, 0.25, 0.1744], ["Ni", "4e", 0.25, 0.0013, 0.6653], ["Pd", "2b", 0.25, 0.75, 0.1817]], "relaxed_in": "r²SCAN", "before_relaxation": {"source": "a calculated one from the Alexandria database", "space_group": "Pmmn", "origin_choice": 2, "cell": {"a": 4.396, "b": 5.362, "c": 4.623}, "sites": [["Nb", "2a", 0.25, 0.25, 0.1729], ["Ni", "4e", 0.25, 0.0005, 0.6646], ["Pd", "2b", 0.25, 0.75, 0.1802]]}}, "values": {"formation_energy_eV_per_atom": -0.277, "energy_above_hull_meV_per_atom": 58, "cohesive_energy_eV_per_atom": 5.24, "band_gap_eV": 0.0, "states_at_fermi_level_per_eV_per_atom": 0.64, "unenhanced_sommerfeld_coefficient_mJ_per_K2_per_mol_of_atoms": 1.51, "density_g_per_cm3": 9.98, "volume_Å3_per_atom": 13.17, "magnetic_order": "none", "dimensions_of_bonding": 3, "is_polar": false, "nearest_neighbours_Å": {"Ni–Pd": 2.58, "Nb–Ni": 2.6}, "neighbours": {"Nb": "8 Ni (2 at 2.60, 4 at 2.66 and 2 at 2.67 Å) and 4 Pd (2 at 2.65 and 2 at 2.72 Å) [anticuboctahedron]", "Ni": "4 Pd (1 at 2.58, 2 at 2.64 and 1 at 2.71 Å), 4 Nb (1 at 2.60, 2 at 2.66 and 1 at 2.67 Å) and 4 Ni (1 at 2.64, 2 at 2.65 and 1 at 2.67 Å) [anticuboctahedron]", "Pd": "8 Ni (2 at 2.58, 4 at 2.64 and 2 at 2.71 Å) and 4 Nb (2 at 2.65 and 2 at 2.72 Å) [anticuboctahedron]"}, "shortest_distances_of_other_pairs_Å": {"Nb–Nb": 3.78, "Pd–Pd": 3.81}, "lowest_mixture_of_other_formulas": [{"formula": "NbNi3", "space_group": "Pmmn", "share_of_atoms": 0.667, "formation_energy_eV_per_atom": -0.281, "structure_is_from": "the Materials Project"}, {"formula": "NbPd3", "space_group": "Pmmn", "share_of_atoms": 0.333, "formation_energy_eV_per_atom": -0.442, "structure_is_from": "the Materials Project"}], "energy_above_that_mixture_meV_per_atom": 58}, "notes_on_the_results": {"notes": ["No lower state came from starting with parallel or opposed spins."]}, "run_times": {"relaxation_and_ground_state": ["The learned potential PET-OMat, first guess at the structure, which DFT may not use (8 atoms): 9 s on 4 vCPUs (AMD EPYC).", "r²SCAN single point, 10 runs (8 atoms): from 7 s (300 k-points, light settings) to 23 s (300 k-points, spin-polarised, light settings) on 4 vCPUs, summing to 2.6 min.", "r²SCAN single point, 2 runs (16 atoms, 150 k-points, spin-polarised, light settings): 12 to 13 s each on 16 vCPUs (AMD EPYC).", "r²SCAN relaxation (8 atoms, 360 k-points, 6 steps): 11 s on 16 vCPUs (AMD EPYC).", "r²SCAN single point with band energies (8 atoms, 420 k-points, bands at 360 k-points): 9 s on 16 vCPUs (AMD EPYC).", "Together these used 23 vCPU-minutes."]}}